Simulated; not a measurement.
{"formula": "Y3CoGa", "space_group": "C2/m", "property": "orbital make-up of the electronic states", "method": {"name": "r²SCAN, with Löwdin's projections of the states", "program": "our DFT code", "known_error": "In our tests on 61 crystals, our DFT code and VASP agreed within 0.05 eV on a centre and 1 point on a share nine times in ten, but another choice of orbitals often changes a share by 10 to 60% of itself, and typically moves a centre by 0.1 eV, or by 0.3 for an early metal's d and 0.7 for a metal's p."}, "notes": ["Our DFT code projects the states on free atoms' orbitals, made orthogonal by Löwdin's method, and our own script averages over energy, so counts and shares are approximate.", "A shell's centre is the mean energy of the middle 80% of its filled states, over all its element's atoms, and its marks are the means around their 10% and 90% points. Its count includes its share of the bonds, so a formally empty shell has one too.", "Energies are from the Fermi level, and states are counted down to −12 eV, or −17 for Y 4d, Ga 4s and Ga 4p. A shell may have gaps between its marks, so its centre is a mean and needn't be a level. Weight in a distant band can pull a mark far out, and the centre too.", "Densities of states are of both spins, and are converged to about 5%, except beside narrow peaks and in dips. Those at the Fermi level are averaged over about 0.1 eV, so beside a steep edge they take in its tail.", "The rest of the states lies in shells that aren't named, such as most elements' outer s, or in no orbital, as between the atoms. Most metals' empty p shells aren't projected on, so their neighbours' counts and shares take in part of that weight.", "The d shell of Y is wide enough to take in part of the neighbours' states, so its weight in the filled states and at the Fermi level can be too high.", "The remaining notes are on the crystal's structure and ground state.", "r²SCAN puts the magnetic metals Cr, Fe and Co too low in energy beside many of their compounds, so one that has been made can seem unstable, most of all where that element is among its competing phases.", "r²SCAN can give a metal moments that are too large, or that the real one lacks, and can choose the wrong order."], "values": {"filled_shells": {"Y 4d": {"electrons_per_atom": 2.0, "centre_eV": -1.48, "lower_mark_eV": -3.8, "upper_mark_eV": -0.3}, "Co 3d": {"electrons_per_atom": 7.9, "centre_eV": -1.84, "lower_mark_eV": -3.0, "upper_mark_eV": -0.7}, "Ga 4s": {"electrons_per_atom": 1.2, "centre_eV": -6.2, "lower_mark_eV": -7.6, "upper_mark_eV": -3.4}, "Ga 4p": {"electrons_per_atom": 2.5, "centre_eV": -1.7, "lower_mark_eV": -4.5, "upper_mark_eV": -0.4}}, "states_at_the_fermi_level_per_eV_per_atom": 0.58, "mean_states_per_eV_per_atom_in_ranges_from_the_fermi_level": {"−1.5 to 0 eV": 1.07, "−0.3 to 0 eV": 0.69, "0 to 0.3 eV": 0.74, "0 to 1.5 eV": 0.99}, "shares_at_the_fermi_level_percent": {"Y 4d": 62, "Co 3d": 17, "Ga 4p": 7, "Ga 4s": 1, "the rest": 13}, "states_at_the_fermi_level_per_eV_per_atom_of_its_element": {"Y 4d": 0.6, "Co 3d": 0.49, "Ga 4s": 0.017, "Ga 4p": 0.21}}, "structure": {"cell": {"a": 10.065, "b": 6.299, "c": 8.437, "beta": 114.98}, "sites": [["Y", "4i", 0.0087, 0, 0.2286], ["Y", "4i", 0.2997, 0, 0.6634], ["Y", "4i", 0.3128, 0, 0.1432], ["Co", "4g", 0, 0.3213, 0], ["Ga", "4h", 0, 0.2951, 0.5]], "relaxed_in": "r²SCAN", "starting_structure": "a calculated one from the Alexandria database"}, "ground_state": {"method": "r²SCAN", "program": "our DFT code", "energy_above_hull_meV_per_atom": 93, "magnetic_order": "antiferromagnetic"}, "notes_on_the_results": {"notes": ["Within 1.5 eV of the Fermi level the density of states, per eV and atom and averaged over about 0.1 eV, is highest (1.46) at −1.10 eV. It stays above half of that from −2.68 to −0.18 eV, which reaches beyond those 1.5 eV. Within 1.5 eV of the Fermi level it is lowest (0.58) at −0.05 eV."]}, "run_times": {"this_property": ["Our DFT code, r²SCAN single point with density of states (20 atoms, 147 k-points, 845-point k-mesh for the density of states, spin-polarised): 11 min on 16 vCPUs (AMD EPYC)."]}}